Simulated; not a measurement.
{"formula": "Si", "space_group": "Cmcm", "property": "band gap", "method": {"name": "HSE06, without phonons or spin–orbit coupling, but for the values that name the coupling", "program": "dft", "known_error": "In our tests on 150 semiconductors to which it gave 1 to 4 eV, HSE06 missed the measured gap by 0.3 eV on average, and was up to about 1 eV too narrow in ionic ones."}, "notes": ["HSE06's band edges were sought on its k-mesh, at points where the ground state's bands lie at or near their edges, and where its own levels pointed to a narrower gap. So a place that symmetry doesn't fix is usually taken from those bands, and is only rough.", "Coordinates of k are in the reciprocal axes of the conventional cell.", "The remaining notes are on the crystal's structure and ground state.", "A crystal with this formula and space group has been made, but this one began from another, predicted structure, and needn't have the same arrangement of atoms."], "caution": "The crystal's structure or ground state is in some doubt; see the notes after the results.", "structure": {"cell": {"a": 3.844, "b": 17.327, "c": 7.459}, "sites": [["Si", "4c", 0, 0.1985, 0.25], ["Si", "4c", 0, 0.7765, 0.25], ["Si", "8f", 0, 0.1312, 0.5205], ["Si", "8f", 0, 0.4428, 0.086]], "relaxed_in": "r²SCAN", "starting_structure": "a calculated one from the Open Quantum Materials Database"}, "values": {"band_gap_eV": 1.52, "gap_type": "indirect", "valence_top_at": "Γ", "conduction_bottom_at": "near k = (0, 0.5, 0)", "least_direct_gap_eV": 1.63, "least_direct_gap_at": "Γ", "band_gap_with_spin_orbit_eV": 1.51}, "measured": ["Measured: band gap 1.29 eV (powder, optical absorption edge).", "Measured: band gap 1.35 eV (Si24, quasi-direct).", "Measured: band gap 1.3 eV (orthorhombic o-Si24 (CAS zeolite type), quasidirect, approximate).", "Measured: smallest direct gap 1.51 eV (single crystal, optical absorption).", "Measured: smallest direct gap 1.39 eV (powder, optical absorption edge)."], "ground_state": {"method": "r²SCAN", "program": "dft", "energy_above_hull_meV_per_atom": 48, "band_gap_eV": 1.16, "magnetic_order": "none"}, "notes_on_the_results": {"notes": ["At their nearest, the two edges' k-points lie 0.18 Å⁻¹ apart.", "The gap with spin–orbit coupling is HSE06's, less the 0.01 eV that the coupling takes from the gap in r²SCAN on this structure.", "The remaining notes are on the crystal's structure and ground state.", "Another structure of this formula, a measured one (COD 4104917) in space group Fd-3m, lies 48 meV per atom below the crystal."]}, "run_times": {"this_property": ["HSE06 single point with band energies (12 atoms, 80 k-points, bands at 6 k-points): 16 s on 16 vCPUs (AMD EPYC).", "r²SCAN+SOC single point with band energies (12 atoms, 40 k-points, with a search for the band edges over many further k-points): 7 s on 16 vCPUs (AMD EPYC).", "Together these used 6.1 vCPU-minutes.", "Of these, the runs added for a study of the band edges with spin–orbit coupling (methods run: r²SCAN+SOC) used 1.9 vCPU-minutes.", "A calculation may also rest on runs that weren't added for it."]}}